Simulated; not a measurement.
{"series": "Planar faults in rock-salt ScN", "what_changes": "the fault or slip", "about": "These values are gathered from the members' own records, and the series may have further members that aren't given here. A pair of members is compared in the methods that have both. The methods disagree on it if two put it in opposite orders, each by more than any stated margin, and it's otherwise too close to tell if one is within that margin. Signs are counted likewise. A percentage is null where the mean size is within the margin. Agreement between methods doesn't show that they're right.", "quantities": [{"quantity": "the fault's energy, in mJ/m²", "methods_and_checks": ["r²SCAN relaxed a member in the DFT code, with plane waves and PAW, and any other functional is a single point on that structure, scaled to its own volume but for HSE06 and TASK. Boundaries of this sort haven't been checked against measurements."], "members": [{"member": "coherent twin boundary through the anions on (1 1 1)", "r2SCAN": 1296.0, "HSE06": 1334.0, "PBEsol": 1337.0, "LDA": 1396.0}, {"member": "coherent twin boundary through the cations on (1 1 1)", "r2SCAN": 957.0, "HSE06": 1009.0, "PBEsol": 875.0, "LDA": 890.0}], "agreement": {"margin": 2.0, "all methods": {"on_each_member's_sign": {"agree": 2, "disagree": 0}, "on_each_pair's_order": {"agree": 1, "disagree": 0}}, "HSE06 against r2SCAN": {"on_each_member's_sign": {"agree": 2, "disagree": 0}, "on_each_pair's_order": {"agree": 1, "disagree": 0}, "mean_difference": 45.0, "mean_absolute_difference_as_percent_of_the_mean_size": 4.0, "mean_absolute_difference_in_changes_between_members_as_percent_of_their_mean_size": 4.1}, "PBEsol against r2SCAN": {"on_each_member's_sign": {"agree": 2, "disagree": 0}, "on_each_pair's_order": {"agree": 1, "disagree": 0}, "mean_difference": -20.5, "mean_absolute_difference_as_percent_of_the_mean_size": 5.5, "mean_absolute_difference_in_changes_between_members_as_percent_of_their_mean_size": 36.3}, "LDA against r2SCAN": {"on_each_member's_sign": {"agree": 2, "disagree": 0}, "on_each_pair's_order": {"agree": 1, "disagree": 0}, "mean_difference": 16.5, "mean_absolute_difference_as_percent_of_the_mean_size": 7.4, "mean_absolute_difference_in_changes_between_members_as_percent_of_their_mean_size": 49.3}}}, {"quantity": "the narrowing of the gap in the repeated cell, in eV", "methods_and_checks": ["Repeating the fault confines an edge that it doesn't bind, which lessens a narrowing or makes it negative. A lone fault has no such part. r²SCAN relaxed a member in the DFT code, with plane waves and PAW, and any other functional is a single point on that structure, scaled to its own volume but for HSE06 and TASK. Against 12 measured falls of an exciton's energy at stacking faults, HSE06's narrowing had a median error of 23% (0.03 eV). It was within 15% for six of seven faults in 4H-SiC and 78% too large for the (4,1) fault, and 31 to 52% too small in GaN, ZnO and GaAs. Other boundaries' levels weren't checked. Cells half as long again moved five narrowings by 0.02 eV (14%) on average, and more than doubled 3C-SiC's, which is polar."], "members": [{"member": "coherent twin boundary through the anions on (1 1 1)", "HSE06": 0.055, "r2SCAN": 0.047, "TASK": 0.062}, {"member": "coherent twin boundary through the cations on (1 1 1)", "HSE06": 0.067, "r2SCAN": 0.06, "TASK": 0.061}], "agreement": {"margin": 0.01, "all methods": {"on_each_member's_sign": {"agree": 2, "disagree": 0}, "on_each_pair's_order": {"agree": 0, "disagree": 0, "too_close_to_tell": 1}}, "r2SCAN against HSE06": {"on_each_member's_sign": {"agree": 2, "disagree": 0}, "on_each_pair's_order": {"agree": 1, "disagree": 0}, "mean_difference": -0.0075, "mean_absolute_difference_as_percent_of_the_mean_size": 12.3, "mean_absolute_difference_in_changes_between_members_as_percent_of_their_mean_size": 8.3}, "TASK against HSE06": {"on_each_member's_sign": {"agree": 2, "disagree": 0}, "on_each_pair's_order": {"agree": 0, "disagree": 0, "too_close_to_tell": 1}, "mean_difference": 0.0005, "mean_absolute_difference_as_percent_of_the_mean_size": 10.7, "mean_absolute_difference_in_changes_between_members_as_percent_of_their_mean_size": 108.3}}}]}